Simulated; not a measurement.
{"formula": "W3Te2Se4", "space_group": "P-6m2", "property": "Pockels effect", "method": {"name": "r²SCAN perturbation theory for χ⁽²⁾, the Raman tensors and the Born charges, and r²SCAN+rVV10 finite displacements for the vibrations at Γ, in a clamped cell at 0 K and at low optical frequency", "program": "The DFT code, with our own scripts for combining those by Veithen, Gonze and Ghosez's formula", "known_error": "In our tests on three crystals whose gaps in r²SCAN are under 1.5 eV, CdSe's r was 0.9 times the measured one, GaAs's 1.4 times, and CuCl's had the wrong sign."}, "notes": ["r is in Voigt's notation, with x along a and z along c. Symmetry gives the entries that aren't listed, and all change sign in the inverted crystal.", "Each largest value is over all polarisations of the light and directions of the field. The field's sense, which isn't given, is the one that makes r positive, and its parts' signs follow that.", "A field E changes the refractive index n by −n³rE/2.", "The values leave out spin–orbit coupling.", "The remaining notes are on the crystal's structure and ground state.", "Without spin–orbit coupling, a narrow gap in r²SCAN+rVV10 of a compound of Sb, Te, Hg or Tl can be too wide as well as too narrow.", "With spin–orbit coupling a gap in r²SCAN+rVV10 is usually too narrow, so it needn't be nearer the real one than the gap without."], "caution": "The crystal's structure or ground state is in some doubt; see the notes after the results.", "structure": {"cell": {"a": 3.373, "c": 20.91}, "sites": [["W", "1a", 0, 0, 0], ["W", "2h", "1/3", "2/3", 0.3295], ["Te", "2h", "1/3", "2/3", 0.0893], ["Se", "2g", 0, 0, 0.251], ["Se", "2g", 0, 0, 0.4079]], "relaxed_in": "r²SCAN+rVV10", "starting_structure": "a calculated one from the Alexandria database"}, "values": {"largest_r_pm_per_V": 0.32, "largest_n3r_pm_per_V": 20.0, "largest_n3r_over_the_permittivity_along_the_field_pm_per_V": 1.28, "of_the_largest_r": {"light_polarised": "along a", "field": "at θ = 90° from z and φ = 90° from x", "electrons_part_pm_per_V": 0.29, "ions_part_pm_per_V": 0.03, "clamped_permittivity_along_the_field": 16.1, "vibrations_that_give_most": [{"frequency_cm-1": 242, "part_pm_per_V": 0.06, "kinetic_energy": "54% on Se and 46% on W"}, {"frequency_cm-1": 202, "part_pm_per_V": -0.03, "kinetic_energy": "58% on W and 42% on Te"}]}, "of_the_largest_n3r_over_the_permittivity": {"light_polarised": "along a", "field": "at θ = 51° from z and φ = 90° from x", "refractive_index": 3.951, "r_pm_per_V": 0.25, "electrons_part_pm_per_V": 0.23, "ions_part_pm_per_V": 0.02, "clamped_permittivity_along_the_field": 12.1, "vibrations_that_give_most": [{"frequency_cm-1": 242, "part_pm_per_V": 0.05, "kinetic_energy": "54% on Se and 46% on W"}, {"frequency_cm-1": 202, "part_pm_per_V": -0.02, "kinetic_energy": "58% on W and 42% on Te"}]}, "r_pm_per_V": {"r22": -0.32}, "electrons_parts_pm_per_V": {"r22": -0.29}, "ions_parts_pm_per_V": {"r22": -0.03}, "refractive_indices_for_light_polarised": {"across c": 3.951, "along c": 2.45}}, "ground_state": {"method": "r²SCAN+rVV10", "program": "dft", "energy_above_hull_meV_per_atom": 50, "magnetic_order": "none"}, "notes_on_the_results": {"notes": ["The electrons' response keeps r²SCAN's own gap, which is about 1.3 eV on its k-mesh, though a mesh can miss the band edges. The cell is clamped, as above its acoustic resonances, so the part that a piezoelectric strain adds is left out.", "The product n³r is largest for about the same light and field as r.", "The remaining notes are on the crystal's structure and ground state.", "In a separate calculation of its elastic constants at 0 K, a strain lowered the structure's energy, so it came out mechanically unstable. These values are for it undistorted."]}, "run_times": {"this_property": ["r²SCAN DFPT Raman tensors and χ⁽²⁾ with their ground state (9 atoms, 98 k-points, 588-point k-mesh for the density and further k-points of its own for the field's response): 15 min on 16 vCPUs (Intel Xeon).", "r²SCAN+rVV10 finite-difference Γ-point phonons with their ground state (9 atoms, 162 k-points): 71 s on 16 vCPUs (Intel Xeon).", "r²SCAN DFPT permittivity and Born charges with their ground state (9 atoms, 162 k-points, further k-points of its own for the field's response): 37 s on 16 vCPUs (AMD EPYC).", "Together these used 4.4 vCPU-hours."]}}